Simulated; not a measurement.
{"formula": "BaCaYSbO6", "space_group": "F-43m", "property": "band gap", "method": {"name": "HSE06, without phonons or spin–orbit coupling, but for the values that name the coupling", "program": "dft", "known_error": "In our tests on crystals other than halides to which it gave 4 to 6 eV, HSE06 missed 14 measured band gaps by 0.4 eV on average, nearly always too narrow, and 28 edges of absorption by as much, either way."}, "notes": ["The change that spin–orbit coupling makes to the gap is from HSE06 made self-consistent with it."], "structure": {"cell": {"a": 8.337}, "sites": [["Ba", "4a", 0, 0, 0], ["Ca", "4b", 0.5, 0.5, 0.5], ["Y", "4c", 0.25, 0.25, 0.25], ["Sb", "4d", 0.75, 0.75, 0.75], ["O", "24g", 0.5134, 0.25, 0.25]], "relaxed_in": "r²SCAN", "starting_structure": "a calculated one from the Materials Project"}, "values": {"band_gap_eV": 5.29, "gap_type": "direct", "valence_top_at": "Γ", "conduction_bottom_at": "Γ", "least_direct_gap_eV": 5.29, "band_gap_with_spin_orbit_eV": 5.29, "least_direct_gap_with_spin_orbit_eV": 5.29}, "ground_state": {"method": "r²SCAN", "program": "dft", "energy_above_hull_meV_per_atom": 105, "band_gap_eV": 4.45, "band_gap_with_spin_orbit_eV": 4.45, "magnetic_order": "none"}, "run_times": {"this_property": ["HSE06 single point, 2 runs (10 atoms): 7 s (3×3×3 k-mesh) and 9 s (4×4×4 k-mesh) on 16 vCPUs (AMD EPYC).", "HSE06+SOC single point (10 atoms, 3×3×3 k-mesh): 20 s on 16 vCPUs (AMD EPYC).", "Together these used 9.6 vCPU-minutes."]}}